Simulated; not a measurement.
{"formula": "Bi2MoO6", "space_group": "P2_1/c", "property": "the electronic and static permittivities, Born charges and optical vibrations at Γ", "method": {"name": "the dielectric response, starting from the crystal as relaxed in BLYP", "program": "our DFT code", "run_in": "BLYP", "as_run": ["Our DFT code calculated the response to a field and the vibrations at Γ by perturbation theory in BLYP, for the relaxed crystal."], "by_quantity": ["birefringence: BLYP, of the electrons alone, at long wavelengths; in size", "refractive index: BLYP, of the electrons alone, at long wavelengths"], "in_general": "Perturbation theory gives the electronic permittivity and, except in most magnets, the Born charges. Where it can't take the ground state's functional, another stands in. Harmonic vibrations give the ions' part. Against measurements, r²SCAN's electronic permittivity was typically 5% off (HSE06's 2%), at worst 31% high or 66% low, and the top frequency 3%. Across 120 crystals, r²SCAN's static permittivity was typically 4% off below 20, and 21% above. Our DFT code gives the electrons' response and force constants. A repeat uses VASP. Our own scripts take slopes where runs give only forces or Berry phases, impose symmetry and sum rules, find the modes, and apply Gonze and Lee's formulas."}, "notes": ["Our DFT code calculated the response to a field and the vibrations at Γ by perturbation theory in BLYP, for the relaxed crystal."], "caution": "Some of these results are doubtful; see the notes after them.", "structure": {"cell": {"a": 17.782, "b": 23.707, "c": 5.9, "beta": 90.42}, "sites": [["Bi", "4e", 0.0658, 0.1947, -0.0687], ["Bi", "4e", 0.0947, 0.696, 0.1828], ["Bi", "4e", 0.0904, 0.5731, 0.5633], ["Bi", "4e", 0.2343, 0.5694, 1.0628], ["Bi", "4e", 0.2333, 0.1975, 0.4105], ["Bi", "4e", 0.252, 0.6911, 0.6883], ["Bi", "4e", 0.4031, 0.6938, 1.1205], ["Bi", "4e", 0.403, 0.0736, 0.3669], ["Mo", "4e", 0.0817, 0.0726, 0.4293], ["Mo", "4e", 0.2576, 0.0634, -0.1122], ["Mo", "4e", 0.4089, 0.1897, -0.1214], ["Mo", "4e", 0.4311, 0.5689, 0.5754], ["O", "4e", 0.0295, 0.0917, 0.6757], ["O", "4e", 0.0096, 0.2507, 0.1815], ["O", "4e", 0.0152, 0.0506, 0.2229], ["O", "4e", 0.0488, 0.6591, 0.5054], ["O", "4e", 0.1419, 0.0132, 0.4714], ["O", "4e", 0.1267, 0.1365, 0.3179], ["O", "4e", 0.1747, 0.6126, 0.7941], ["O", "4e", 0.1739, 0.7499, 0.3686], ["O", "4e", 0.1609, 0.6116, 0.2903], ["O", "4e", 0.1758, 0.2479, 0.6586], ["O", "4e", 0.199, 0.0059, -0.0418], ["O", "4e", 0.2026, 0.117, 0.7599], ["O", "4e", 0.2987, 0.651, 1.0125], ["O", "4e", 0.3006, 0.0935, 0.1479], ["O", "4e", 0.3223, 0.0357, 0.6825], ["O", "4e", 0.3335, 0.2336, -0.0239], ["O", "4e", 0.3488, 0.7504, 0.3548], ["O", "4e", 0.3726, 0.6254, 0.4724], ["O", "4e", 0.371, 0.515, 0.6934], ["O", "4e", 0.3693, 0.1496, 0.6479], ["O", "4e", 0.441, 0.1483, 0.1189], ["O", "4e", 0.484, 0.5439, 0.337], ["O", "4e", 0.4873, 0.5943, 0.8037], ["O", "4e", 0.4862, 0.2293, 0.7789]], "relaxed_in": "BLYP", "starting_structure": "a measured one from the Crystallography Open Database"}, "values": {"electronic_permittivity": 4.89, "static_permittivity": 33.4, "refractive_index": 2.212, "birefringence": 0.014, "lowest_optical_vibration_at_Γ_in_cm⁻¹": 13, "highest_vibration_at_Γ_without_the_longitudinal_shift_in_cm⁻¹": 875, "highest_vibration_at_Γ_with_the_longitudinal_shift_in_cm⁻¹": 875}, "notes_on_the_results": {"notes": ["Electronic permittivity ε∞, with the ions held: 4.93 along b, and from 4.87 to 4.88 in the plane of a and c, with a mean of 4.89. Well below the gap and above the vibrations, the mean gives a refractive index of 2.212, and the birefringence is 0.014.", "Born charges in e, as means over directions, with their range over an element's sites: Bi +3.69 to +5.61, Mo +4.40 to +4.69, O −2.58 to −1.81.", "Static permittivity, with the ions free and the cell held: 31.8 along b, and from 29.1 to 39.2 in the plane of a and c, with a mean of 33.4. Of the 28.5 that the ions add to the mean, 2.36 comes from the vibration at 18 cm⁻¹ (kinetic energy 62% Bi, 19% Mo and 19% O). The polar vibrations' mean frequency, weighted by what each adds and taken over inverse squares, is 40 cm⁻¹.", "Optical vibrations at Γ, without the longitudinal shift, run from 13 to 875 cm⁻¹, and number 429. The lowest one's kinetic energy is 84% Bi and 11% O, and the highest one's 93% O. With the field that a long polar wave brings, the highest frequency in any direction is 875 cm⁻¹.", "The lowest frequency is too near zero to tell whether the crystal would distort, since for such a vibration a real one under 20 cm⁻¹ can't be told from an imaginary one."], "on_the_method": {"caveats": ["The lowest frequency is too near zero to tell whether the crystal would distort, since for such a vibration a real one under 20 cm⁻¹ can't be told from an imaginary one."]}}, "run_times": {"this_calculation": ["Our DFT code, BLYP DFPT Γ-point phonons, permittivity and Born charges with their ground state (144 atoms, 8 k-points, further k-points of its own for the field's response): 1.8 h on 16 vCPUs (Intel Xeon)."]}}